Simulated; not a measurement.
{"formula": "TiWCu", "space_group": "P4/nmm", "property": "surface energy and work function", "of": {"face": "(1 0 1)", "termination": "WCu, with Ti at 0.92 Å beneath it as cut"}, "method": {"name": "r²SCAN on a slab", "program": "dft", "known_error": "In our r²SCAN tests, work functions were 0.2 eV too low on average and up to 0.7 (37 faces of 16 crystals), and five elements' mean surface energies within 21% of measurement; compounds' are untested."}, "notes": ["The surface stress is rough: in our test on one face of a metal, it went from 0.8 to 1.9 N/m with the mesh and the thickness.", "The cut breaks 13.6 Ti–Cu (2.63 Å), 13.6 Ti–W (2.75 Å), 13.6 W–W (2.70 to 3.14 Å), 6.8 Cu–Cu (2.56 Å), 6.8 Ti–Ti (3.14 Å) and 6.8 W–Cu (3.02 Å) bonds per nm², for the two new faces together.", "The slab is bare and stoichiometric. A learned potential (PET-OMat) chose its cut and starting positions, from which r²SCAN relaxed it. A reconstruction may have been missed, and no other thickness was tried.", "The values leave out spin–orbit coupling."], "structure": {"origin_choice": 2, "cell": {"a": 3.145, "c": 8.843}, "sites": [["Ti", "2c", 0.25, 0.25, 0.231], ["W", "2c", 0.25, 0.25, 0.5866], ["Cu", "2c", 0.25, 0.25, 0.9282]], "relaxed_in": "r²SCAN", "starting_structure": "a calculated one from the Alexandria database", "slab": {"atoms": 30, "thickness_A": 14.8, "surface_cell": {"a": 3.14, "b": 9.39, "gamma": 90.0}}}, "values": {"surface_energy_J_per_m2": 2.93, "work_function_eV": 4.33, "tensile_surface_stress_averaged_over_directions_N_per_m": 2.3, "outer_atoms_move_out_from_slab_middle_A": {"Cu": -0.14, "W": -0.2}}, "ground_state": {"method": "r²SCAN", "program": "dft", "energy_above_hull_meV_per_atom": 0, "magnetic_order": "none"}, "run_times": {"this_property": ["The learned potential PET-OMat, first guess at the structure, which DFT may not use (6 atoms): 12 s on 4 vCPUs (AMD EPYC).", "The learned potential PET-OMat, screening and relaxations of candidate slabs, 3 runs (at most 112 atoms): from 33 s (1 face) to 3.0 min (13 faces) on 16 vCPUs (AMD EPYC), summing to 4.1 min.", "r²SCAN relaxation in a fixed cell (12 atoms, 144 k-points, cell with vacuum, 4 steps): 41 s on 4 vCPUs (Intel Xeon 6975P-C).", "r²SCAN relaxation in a fixed cell, 3 runs (cell with vacuum): from 52 s (30 atoms, 60 k-points, 6 steps) to 2.6 min (60 atoms, 36 k-points, 7 steps) on 16 vCPUs, summing to 4.4 min.", "r²SCAN single point, 4 runs: from 15 s (6 atoms, 2,592 k-points) to 74 s (6 atoms, 2,376 k-points) on 4 vCPUs, summing to 2.7 min.", "r²SCAN single point, 4 runs: from 27 s (12 atoms, 1,512 k-points) to 2.4 min (60 atoms, 72 k-points, cell with vacuum) on 16 vCPUs (AMD EPYC), summing to 4.2 min.", "Together these used 3.6 vCPU-hours.", "These runs were for 4 cuts of its faces together."]}}